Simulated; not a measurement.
{"formula": "Ti3C2Bi", "space_group": "P6_3/mmc", "property": "orbital make-up of the electronic states", "method": {"name": "r²SCAN, with Löwdin's projections of the states", "program": "our DFT code", "known_error": "In our tests on 61 crystals, our DFT code and VASP agreed within 0.05 eV on a centre and 1 point on a share nine times in ten, but another choice of orbitals often changes a share by 10 to 60% of itself, and typically moves a centre by 0.1 eV, or by 0.3 for an early metal's d and 0.7 for a metal's p."}, "notes": ["Our DFT code projects the states on free atoms' orbitals, made orthogonal by Löwdin's method, and our own script averages over energy, so counts and shares are approximate.", "A shell's centre is the mean energy of the middle 80% of its filled states, over all its element's atoms, and its marks are the means around their 10% and 90% points. Its count includes its share of the bonds, so a formally empty shell has one too.", "Energies are from the Fermi level, and states are counted down to −17 eV. A shell may have gaps between its marks, so its centre is a mean and needn't be a level. Weight in a distant band can pull a mark far out, and the centre too.", "Densities of states are of both spins, and are converged to about 5%, except beside narrow peaks and in dips. Those at the Fermi level are averaged over about 0.1 eV, so beside a steep edge they take in its tail.", "The rest of the states lies in shells that aren't named, such as most elements' outer s, or in no orbital, as between the atoms. Most metals' empty p shells aren't projected on, so their neighbours' counts and shares take in part of that weight.", "These states are calculated without spin–orbit coupling, which would split Bi 6p."], "structure": {"cell": {"a": 3.213, "c": 18.698}, "sites": [["Ti", "2a", 0, 0, 0], ["Ti", "4f", "1/3", "2/3", 0.1207], ["C", "4f", "1/3", "2/3", 0.5683], ["Bi", "2b", 0, 0, 0.25]], "relaxed_in": "r²SCAN", "starting_structure": "a calculated one from the Open Quantum Materials Database"}, "values": {"filled_shells": {"Ti 3d": {"electrons_per_atom": 2.8, "centre_eV": -2.9, "lower_mark_eV": null, "upper_mark_eV": -0.5}, "C 2p": {"electrons_per_atom": 3.4, "centre_eV": -3.59, "lower_mark_eV": -5.2, "upper_mark_eV": -2.5}, "Bi 6s": {"electrons_per_atom": 1.8, "centre_eV": -11.95, "lower_mark_eV": -14.4, "upper_mark_eV": -6.5}, "Bi 6p": {"electrons_per_atom": 3.5, "centre_eV": null, "lower_mark_eV": null, "upper_mark_eV": -1.4}}, "states_at_the_fermi_level_per_eV_per_atom": 0.49, "mean_states_per_eV_per_atom_in_ranges_from_the_fermi_level": {"−1.5 to 0 eV": 0.29, "−0.3 to 0 eV": 0.43, "0 to 0.3 eV": 0.63, "0 to 1.5 eV": 0.75}, "shares_at_the_fermi_level_percent": {"Ti 3d": 81, "Bi 6p": 11, "C 2p": 3, "Bi 6s": 1, "the rest": 3}, "states_at_the_fermi_level_per_eV_per_atom_of_its_element": {"Ti 3d": 0.8, "C 2p": 0.051, "Bi 6s": 0.031, "Bi 6p": 0.33}}, "ground_state": {"method": "r²SCAN", "program": "our DFT code", "energy_above_hull_meV_per_atom": 53, "magnetic_order": "none"}, "notes_on_the_results": {"notes": ["Part of Bi 6p lies far down, among the s bands, which pull its lower mark down to −8.2 eV, and can pull its centre too, which comes out at −4.13 eV, so neither is given as a value.", "Part of Ti 3d lies far down, among the s bands, which pull its lower mark down to −7.4 eV, so that isn't given as a value.", "Within 1.5 eV of the Fermi level the density of states, per eV and atom and averaged over about 0.1 eV, is highest (0.93) at +0.65 eV. Within 1.5 eV of the Fermi level it is lowest (0.17) at −1.00 eV."]}, "run_times": {"this_property": ["Our DFT code, r²SCAN single point with density of states (12 atoms, 507 k-points, 2,304-point k-mesh for the density of states): 13 s on 16 vCPUs (AMD EPYC)."]}}